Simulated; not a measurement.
{"material": "amorphous SiO₂/largely crystalline HfO₂ with an oxide layer of 75% W and 25% Nb", "family": "dipole layers between amorphous silica and largely crystalline hafnia", "design": {"dopant": "W", "codopant": "Nb", "share": 25}, "added_cations_1e14_per_cm2": {"Nb": 1.81, "W": 5.44}, "method": "Learned potentials made this structure. NEP89 quenched the two films, and PET-MAD relaxed them, and then, with every mass set to 25 u, melted the middle of the stack at 5000 K, held it at 3200 K for 4.5 ps, cooled it to 1400 K in 9 ps and then to 100 K, and relaxed it. r²SCAN at 500 eV (PAW, Γ point, dipole correction) then relaxed it for up to 12 steps, towards 0.12 eV/Å. Atoms tagged 0 stayed where the potentials put them, and those tagged 2 moved as one body. The undoped stacks' and crystalline oxides' values were calculated beforehand in the DFT code, with the same PAW files. A threshold shift is the vacuum step of a blank, which is the same stack with a layer of HfO₂, less this stack's.", "check_against_measurements": "This method missed its check: for six elements, differences between mean shifts were 0.32 V off, where 0.25 was allowed and predicting no change gives 0.44. That supports a large change's direction, and not its size. The other quantities are unchecked. No measured shift was compared for Nb. No measured shift was compared for W.", "limits": "There is no silicon channel, gate metal or fixed charge, and the layer was put at the interface by hand. The potentials have no explicit long-range electrostatics. PET-MAD's energies favour large dipoles more than r²SCAN's do, so it probably exaggerates differences between layers. The slab's free faces can set its gap. The melt's height is fixed by an assumed volume for each oxide, which the added thickness mostly repeats.", "note": "This is one small glass. Its step scatters from glass to glass by 0.6 to 1.2 V, depending on the layer, so only the mean of many is a prediction. A state's shares are as the DFT code divides it among the atoms, and another division would give other shares.", "zero_of_the_shifts": "The blank only adds HfO₂ to HfO₂, which should shift nothing, yet its vacuum step lies 0.26 ± 0.05 V from that of the stack with no layer, for an unknown cause. So the zero of these shifts is unsure by about that much, and those from the blank were mostly more negative than the measured ones. This layer's mean shift is negative from the blank and positive from the stack with no layer, so the calculation doesn't show which way it moves a threshold.", "threshold_shift_of_all_cells_V": {"mean": -0.154, "standard_error": 0.077, "cells": 127, "mean_from_the_stack_with_no_layer": 0.11}, "r2SCAN": {"vacuum_step_hafnia_less_silica_eV": -2.246, "slab_gap_eV": 2.995, "highest_filled_state_shares": {"O": 0.95, "Si": 0.0, "Hf": 0.02, "W": 0.01, "Nb": 0.02}, "lowest_empty_state_shares": {"O": 0.35, "Si": 0.0, "Hf": 0.01, "W": 0.41, "Nb": 0.23}, "threshold_shift_V": 0.351, "largest_force_left_eV_per_angstrom": 0.096, "dopants": {"Nb": {"effective_coordination_number": 5.98, "oxygen_bond_angstrom": 2.029, "share_of_its_oxygens_on_Si": 0.08, "share_of_its_oxygens_on_Hf": 0.42}, "W": {"effective_coordination_number": 4.5, "oxygen_bond_angstrom": 1.841, "share_of_its_oxygens_on_Si": 0.04, "share_of_its_oxygens_on_Hf": 0.33}}, "Si_O_Si_bridges": 47, "oxygens_on_one_Si": 2, "O_O_bonds": 0}, "structure_from_the_learned_potentials": {"cell_angstrom": [10.5, 10.5, 31.0], "elements": "O O O O Si Si O Si Si Si Si O O Si O O O O Si O O O Si O O O Si Si O Si Si Si Si O O O O Si O O O Si O Si O O O O Si O O O O O O Si Si O Si O O O O O Si O O O O Si O O Hf O O O O O O O O O O O O O O Hf O Hf O Hf O O Hf O O O O O Hf Hf O Hf O O O O O Hf O Hf Hf Hf O Hf O Hf O Hf O O O O O O Hf Hf Hf O Hf O O O Hf Hf Hf O O O O Hf Hf O W O O O O O W W Nb O O Nb O O O O W O O O O O O W O O O O W O O", "tags": "1110011010111111010010010010010001010111011110111000001101001110101001011121111211222112221122121211212122222221122212121212111222121121211211121111111111111111111111111111111", "positions_angstrom": [[1.555, 3.209, 10.983], [0.74, 8.23, 12.115], [10.465, 6.113, 13.479], [1.158, 9.436, 7.535], [10.282, 9.322, 8.341], [6.83, 6.468, 12.781], [4.203, 8.855, 12.967], [3.871, 9.848, 6.849], [9.349, 4.994, 13.868], [7.702, 5.45, 6.8], [3.328, 0.482, 9.546], [4.154, 6.96, 11.107], [1.226, 5.819, 11.197], [7.612, 9.406, 12.556], [6.328, 9.62, 11.546], [9.579, 3.679, 12.913], [6.388, 6.367, 6.601], [9.801, 1.962, 10.898], [8.786, 3.986, 9.194], [4.925, 8.612, 6.679], [10.292, 4.482, 9.455], [4.45, 1.598, 9.17], [5.206, 7.167, 7.362], [0.973, 0.4, 11.848], [5.641, 7.363, 8.927], [8.546, 9.056, 5.761], [4.041, 7.262, 12.708], [4.771, 2.083, 7.657], [7.656, 3.997, 6.066], [1.234, 4.602, 10.158], [1.164, 9.407, 5.923], [3.706, 4.853, 8.257], [9.131, 0.048, 6.164], [4.83, 4.969, 9.462], [3.899, 6.18, 7.322], [8.052, 3.736, 10.604], [9.299, 10.493, 7.794], [8.737, 2.852, 11.785], [5.119, 0.92, 12.951], [5.316, 6.506, 13.421], [9.624, 7.906, 7.88], [0.09, 9.56, 11.508], [2.595, 6.752, 13.23], [6.577, 1.307, 13.565], [3.745, 10.369, 10.963], [0.422, 7.996, 5.515], [1.823, 1.13, 9.58], [6.62, 6.184, 11.18], [5.349, 6.353, 10.171], [3.931, 3.467, 7.425], [6.352, 2.299, 7.525], [4.395, 0.877, 6.614], [0.125, 0.099, 5.457], [2.744, 9.601, 5.664], [7.407, 10.431, 13.799], [0.925, 1.697, 10.845], [9.46, 7.758, 6.245], [9.044, 9.732, 11.926], [7.792, 2.586, 6.871], [8.871, 6.288, 6.025], [7.81, 5.41, 13.498], [7.491, 2.138, 12.512], [7.579, 7.876, 13.031], [8.246, 1.367, 5.882], [4.838, 10.067, 12.095], [8.867, 2.793, 8.083], [0.985, 0.769, 19.923], [2.251, 5.004, 8.956], [7.91, 5.144, 8.406], [1.119, 6.721, 12.522], [3.472, 9.816, 8.437], [0.048, 9.378, 9.902], [1.987, 2.62, 20.126], [3.17, 6.055, 21.842], [1.481, 9.477, 25.54], [6.094, 7.657, 19.966], [8.669, 7.675, 19.814], [7.24, 9.064, 18.079], [5.715, 5.972, 21.749], [6.723, 5.979, 25.542], [3.197, 9.429, 21.863], [7.643, 6.016, 18.141], [1.795, 7.727, 23.723], [9.538, 9.482, 25.49], [9.535, 5.986, 25.497], [5.722, 2.48, 21.669], [2.937, 0.172, 16.128], [5.576, 0.729, 25.111], [4.326, 4.236, 23.53], [8.168, 5.983, 24.021], [3.404, 7.704, 19.748], [4.634, 7.676, 21.439], [4.325, 0.73, 23.525], [7.051, 4.231, 23.727], [7.22, 5.924, 20.193], [7.05, 0.731, 23.726], [0.482, 5.955, 21.666], [4.281, 5.989, 25.488], [8.456, 6.012, 21.855], [0.516, 2.527, 21.665], [5.579, 4.231, 25.114], [4.735, 0.687, 21.443], [7.049, 7.731, 23.729], [4.636, 4.242, 21.437], [1.798, 0.729, 23.723], [9.578, 0.731, 23.536], [9.537, 2.481, 25.491], [6.724, 9.481, 25.542], [1.796, 4.233, 23.717], [2.913, 9.479, 24.006], [4.282, 9.482, 25.48], [9.952, 0.809, 21.419], [1.941, 9.462, 20.247], [0.333, 0.729, 25.118], [9.577, 4.233, 23.538], [5.575, 7.73, 25.115], [3.653, 0.291, 19.744], [0.334, 4.23, 25.118], [8.594, 4.258, 19.859], [0.331, 7.728, 25.121], [8.471, 9.548, 21.736], [1.48, 5.976, 25.541], [9.7, 2.907, 17.657], [1.48, 2.483, 25.534], [2.684, 1.989, 18.184], [0.467, 9.517, 21.699], [7.201, 2.582, 20.2], [2.916, 5.981, 24.009], [8.166, 9.481, 24.019], [4.283, 2.482, 25.479], [9.877, 4.237, 21.414], [6.724, 2.48, 25.538], [5.728, 9.23, 15.432], [3.288, 4.268, 19.969], [8.168, 2.48, 24.017], [9.93, 7.726, 21.44], [2.915, 2.482, 24.005], [3.204, 2.346, 21.758], [8.87, 1.252, 19.664], [9.578, 7.728, 23.536], [10.016, 6.154, 17.697], [1.955, 5.922, 20.173], [7.159, 9.366, 20.192], [4.325, 7.729, 23.527], [6.114, 2.995, 16.576], [5.189, 1.236, 17.263], [4.648, 3.83, 16.766], [0.798, 4.236, 19.843], [6.323, 0.696, 20.021], [8.463, 2.478, 21.875], [3.295, 7.665, 17.682], [3.658, 0.542, 17.765], [9.044, 7.828, 17.773], [8.196, 0.787, 16.765], [7.036, 2.784, 18.138], [8.873, 4.654, 17.284], [6.286, 2.14, 14.911], [2.217, 9.33, 18.123], [4.89, 6.898, 16.992], [1.003, 9.775, 14.315], [1.29, 9.559, 15.962], [5.744, 9.413, 21.708], [2.57, 8.055, 16.049], [9.603, 9.657, 18.454], [6.047, 4.283, 19.967], [0.876, 7.723, 19.965], [7.247, 4.364, 16.171], [9.501, 0.988, 17.826], [0.456, 0.593, 16.739], [2.363, 6.21, 18.068], [7.84, 7.638, 16.2], [4.666, 9.172, 17.838], [6.174, 8.279, 16.75], [9.554, 4.737, 15.468], [10.425, 8.438, 16.464]]}, "structure_after_r2SCAN": {"cell_angstrom": [10.5, 10.5, 31.0], "elements": "O O O O Si Si O Si Si Si Si O O Si O O O O Si O O O Si O O O Si Si O Si Si Si Si O O O O Si O O O Si O Si O O O O Si O O O O O O Si Si O Si O O O O O Si O O O O Si O O Hf O O O O O O O O O O O O O O Hf O Hf O Hf O O Hf O O O O O Hf Hf O Hf O O O O O Hf O Hf Hf Hf O Hf O Hf O Hf O O O O O O Hf Hf Hf O Hf O O O Hf Hf Hf O O O O Hf Hf O W O O O O O W W Nb O O Nb O O O O W O O O O O O W O O O O W O O", "tags": "1110011010111111010010010010010001010111011110111000001101001110101001011121111211222112221122121211212122222221122212121212111222121121211211121111111111111111111111111111111", "positions_angstrom": [[1.558, 3.164, 10.958], [0.699, 8.149, 12.127], [10.466, 6.01, 13.541], [1.158, 9.436, 7.535], [10.282, 9.322, 8.341], [6.821, 6.436, 12.765], [4.174, 8.802, 12.945], [3.871, 9.848, 6.849], [9.31, 4.913, 13.887], [7.702, 5.45, 6.8], [3.335, 0.474, 9.539], [4.139, 6.918, 11.094], [1.202, 5.744, 11.229], [7.618, 9.358, 12.56], [6.325, 9.561, 11.559], [9.555, 3.589, 12.947], [6.388, 6.367, 6.601], [9.808, 1.921, 10.885], [8.786, 3.986, 9.194], [4.925, 8.612, 6.679], [10.297, 4.464, 9.448], [4.45, 1.598, 9.17], [5.206, 7.167, 7.362], [0.984, 0.353, 11.83], [5.641, 7.363, 8.927], [8.546, 9.056, 5.761], [4.021, 7.206, 12.691], [4.771, 2.083, 7.657], [7.656, 3.997, 6.066], [1.237, 4.566, 10.149], [1.164, 9.407, 5.923], [3.706, 4.853, 8.257], [9.131, 0.048, 6.164], [4.838, 4.956, 9.453], [3.899, 6.18, 7.322], [8.076, 3.732, 10.615], [9.299, 10.493, 7.794], [8.744, 2.803, 11.766], [5.102, 0.861, 12.937], [5.308, 6.471, 13.41], [9.624, 7.906, 7.88], [0.094, 9.507, 11.511], [2.581, 6.693, 13.23], [6.57, 1.261, 13.496], [3.754, 10.343, 10.947], [0.422, 7.996, 5.515], [1.823, 1.094, 9.563], [6.616, 6.178, 11.165], [5.346, 6.342, 10.156], [3.931, 3.467, 7.425], [6.352, 2.299, 7.525], [4.395, 0.877, 6.614], [0.125, 0.099, 5.457], [2.744, 9.601, 5.664], [7.405, 10.402, 13.799], [0.929, 1.651, 10.826], [9.46, 7.758, 6.245], [9.046, 9.689, 11.931], [7.792, 2.586, 6.871], [8.871, 6.288, 6.025], [7.798, 5.356, 13.451], [7.479, 2.058, 12.431], [7.577, 7.834, 13.051], [8.246, 1.367, 5.882], [4.827, 10.007, 12.079], [8.867, 2.793, 8.083], [0.601, 0.861, 19.691], [2.251, 5.004, 8.956], [7.91, 5.144, 8.406], [1.093, 6.644, 12.548], [3.472, 9.816, 8.437], [0.052, 9.35, 9.905], [1.674, 2.7, 19.932], [2.869, 6.146, 21.666], [1.173, 9.568, 25.374], [5.806, 7.782, 19.838], [8.363, 7.739, 19.7], [6.972, 9.135, 17.966], [5.406, 6.071, 21.585], [6.415, 6.07, 25.376], [2.877, 9.53, 21.691], [7.315, 6.128, 17.996], [1.487, 7.818, 23.557], [9.23, 9.573, 25.324], [9.227, 6.077, 25.331], [5.41, 2.573, 21.503], [2.67, 0.267, 15.968], [5.268, 0.82, 24.945], [4.018, 4.327, 23.364], [7.86, 6.073, 23.854], [3.119, 7.821, 19.589], [4.334, 7.792, 21.279], [4.017, 0.82, 23.358], [6.743, 4.322, 23.561], [6.908, 6.04, 20.053], [6.742, 0.821, 23.56], [0.188, 6.038, 21.508], [3.973, 6.08, 25.322], [8.157, 6.075, 21.7], [0.2, 2.602, 21.48], [5.272, 4.322, 24.948], [4.394, 0.792, 21.268], [6.742, 7.822, 23.563], [4.329, 4.338, 21.269], [1.491, 0.82, 23.556], [9.27, 0.822, 23.37], [9.229, 2.571, 25.325], [6.416, 9.572, 25.376], [1.488, 4.324, 23.551], [2.605, 9.569, 23.84], [3.974, 9.573, 25.313], [9.63, 0.886, 21.261], [1.621, 9.564, 20.06], [0.025, 0.82, 24.951], [9.269, 4.324, 23.371], [5.267, 7.821, 24.949], [3.288, 0.413, 19.576], [0.026, 4.321, 24.952], [8.317, 4.366, 19.654], [0.023, 7.819, 24.955], [8.16, 9.63, 21.606], [1.172, 6.066, 25.375], [9.473, 2.873, 17.679], [1.172, 2.574, 25.368], [2.368, 2.078, 17.994], [0.165, 9.619, 21.524], [6.88, 2.655, 20.022], [2.608, 6.072, 23.843], [7.858, 9.572, 23.852], [3.975, 2.572, 25.312], [9.577, 4.328, 21.245], [6.416, 2.571, 25.372], [5.511, 9.406, 15.324], [2.987, 4.343, 19.793], [7.86, 2.571, 23.851], [9.643, 7.81, 21.289], [2.607, 2.573, 23.838], [2.879, 2.429, 21.582], [8.454, 1.165, 19.56], [9.27, 7.818, 23.37], [9.692, 6.152, 17.66], [1.654, 6.005, 20.002], [6.86, 9.514, 20.047], [4.017, 7.82, 23.36], [5.883, 3.132, 16.34], [4.919, 1.448, 17.145], [4.38, 3.92, 16.337], [0.503, 4.326, 19.689], [5.937, 0.812, 19.818], [8.141, 2.593, 21.684], [3.037, 7.779, 17.542], [3.396, 0.662, 17.577], [8.765, 7.843, 17.66], [7.934, 0.833, 16.719], [6.874, 3.044, 17.928], [8.529, 4.629, 17.281], [6.264, 2.188, 14.79], [1.931, 9.403, 17.952], [4.636, 7.03, 16.87], [0.647, 9.79, 14.199], [1.011, 9.575, 15.829], [5.436, 9.543, 21.547], [2.358, 8.147, 15.876], [9.366, 9.638, 18.332], [5.755, 4.372, 19.819], [0.585, 7.805, 19.816], [6.98, 4.546, 16.012], [9.266, 0.996, 17.747], [0.173, 0.588, 16.596], [2.093, 6.324, 17.903], [7.583, 7.749, 16.056], [4.396, 9.325, 17.694], [5.932, 8.403, 16.609], [9.363, 4.62, 15.503], [10.21, 8.416, 16.367]]}, "run_times": ["melt and quench of 2 cells with the learned potential PET-MAD, 64 runs (175 atoms): 2,221 to 6,387 s each on 4 vCPUs (AMD EPYC, Intel Xeon).", "r²SCAN relaxation, 128 runs (175 atoms): 112 to 1,471 s each on 16 vCPUs (AMD EPYC, Intel Xeon).", "HSE06 single point, 4 runs (175 atoms): 628 to 1,194 s each on 16 vCPUs (AMD EPYC, Intel Xeon)."]}